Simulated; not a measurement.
{"formula": "La3IrSe2", "space_group": "Fddd", "property": "Mössbauer parameters", "of": {"nucleus": "193Ir"}, "method": {"name": "r²SCAN+rVV10", "program": "dft", "known_error": "These runs use's own PAW data, which differ from the ground state's."}, "notes": ["Spin–orbit coupling is left out, which can move the gradients at and beside Ir. In our tests it moved some heavy elements' by next to nothing, and Bi's in Bi₂Se₃ by over half."], "values": {"sites": {"Ir": {"isomer_shift_mm_per_s": 3.8, "quadrupole_splitting_mm_per_s": -7.07, "Vzz_1e21_V_per_m2": -44.9, "asymmetry": 0.36, "Vzz_axis": "towards a neighbouring La"}}}, "structure": {"origin_choice": 2, "cell": {"a": 8.614, "b": 12.412, "c": 25.272}, "sites": [["La", "16e", 0.347, 0.125, 0.125], ["La", "32h", 0.1104, 0.3707, 0.2137], ["Ir", "16g", 0.125, 0.125, 0.0409], ["Se", "16g", 0.125, 0.125, 0.378], ["Se", "16g", 0.125, 0.125, 0.5456]], "relaxed_in": "r²SCAN+rVV10", "starting_structure": "a calculated one from the Alexandria database"}, "ground_state": {"method": "r²SCAN+rVV10", "program": "dft", "energy_above_hull_meV_per_atom": 6, "magnetic_order": "none"}, "notes_on_the_results": {"notes": ["The parameters are for atoms at rest. Velocities are for the γ ray of 73 keV. The splitting has the sign of eQVzz, for the ground level's tabulated quadrupole moment Q of +751 mb (Stone, IAEA, INDC(NDS)-0833, 2021).", "By Löwdin's projections in the DFT code, Ir's d orbitals hold 8.12 electrons, and dxy + dx²−y² − (dxz + dyz)/2 − dz² is −0.05, with z along the axis of Vzz. These counts move charge from anions to cations, so they compare only between sites with like neighbours, and to about 0.03 electron. A positive imbalance makes Vzz more positive, but uneven p orbitals, which aren't counted, often outweigh it.", "The isomer shift is against Ir metal, from the density at the nucleus by a straight line that is fitted to the measured shifts of 7 sites. So few sites make the known error itself unsure, and five of them are complex ions, which we calculated in salts of our own choice."]}, "run_times": {"this_property": ["r²SCAN+rVV10 single point with electric field gradients (24 atoms, 288 k-points): 52 s on 16 vCPUs (Intel Xeon).", "r²SCAN+rVV10 single point with electric field gradients on a coarser k-mesh as a check (24 atoms, 135 k-points): 70 s on 4 vCPUs (Intel Xeon).", "r²SCAN+rVV10 single point (24 atoms, 135 k-points): 1.9 min on 16 vCPUs (Intel Xeon).", "Together these used 48 vCPU-minutes."]}}